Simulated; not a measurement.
{"formula": "RbSmS2", "space_group": "R-3m", "property": "lattice thermal conductivity", "of": {"temperature_K": 600}, "method": {"name": "the phonons' Boltzmann equation with three-phonon, four-phonon and isotope scattering, and wave-like tunnelling between branches, on forces from r²SCAN+rVV10", "program": "Our DFT code, phono3py 4.13 and FourPhonon 1.3, with our own scripts for the force constants", "known_error": "In our test of r²SCAN near 300 K on 7 crystals with such strongly damped phonons, it was typically a factor of 1.4 from the measured value, and mostly too low."}, "notes": ["The conductivity is a mean over directions, for the perfect lattice as it is at 0 K, whether or not that survives to this temperature.", "The force constants were fitted to the forces in 108 randomly displaced supercells, with Born charges found by perturbation theory in our DFT code with r²SCAN.", "The strongest bonds set the cubic forces' share, which says little of a loosely held atom.", "The carriers' medians are weighted by the heat that each mode carries, and that of the free path needn't be the product of the other two. These medians follow whichever modes still carry the heat, so more scattering can raise them.", "Branches are counted from the lowest at each wavevector.", "The phonons' mesh has 3,969 wavevectors, and a listed mode's share of the heat is that of all its equivalent wavevectors together. The modes nearest Γ also stand for the longer waves that the mesh misses, so their shares, and those of the lowest frequencies, depend on the mesh. The four-phonon rates are sampled at random, so the lifetime and share of a mode that is scattered mostly that way can be far off.", "Tunnelling between branches is in the conductivity, and is left out of the shares of the heat and of the medians.", "The 4f levels of Sm, which scatter phonons and hold heat in a real crystal, are left out.", "Wavevectors q are in the reciprocal axes of the conventional cell.", "Our tests of these vibrations against measurement had no crystal with a partly filled 4f shell in the core.", "The remaining notes are on the crystal's structure and ground state.", "Sm is calculated as trivalent, with its 4f electrons held in the core, so their moment and levels are left out. Its PAW file is pslibrary's, regenerated with an added f projector that was set by agreement with VASP.", "Sm's empty 4f level may really lie below the conduction band, and narrow the gap.", "The gap in r²SCAN+rVV10 is usually too narrow, unless a real 4f level lies inside it."], "caution": "Some of these results are doubtful; see the notes after them.", "values": {"conductivity_W_per_m_K": 1.9, "conductivity_by_axis_W_per_m_K": {"a": 2.2, "b": 2.2, "c": 1.3}, "isotopically_pure_conductivity_W_per_m_K": 1.9, "conductivity_in_100_nm_grains_W_per_m_K": 1.6, "conductivity_by_axis_within_one_100_nm_grain_W_per_m_K": {"a": 1.9, "b": 1.9, "c": 1.0}, "frequency_below_which_heat_is_carried_in_100_nm_grains_cm-1": {"50%": 59, "90%": 115}, "percent_of_heat_by_the_lowest_three_branches_in_100_nm_grains": 72, "lattice_thermal_diffusivity_mm2_per_s": 1.3, "isochoric_heat_capacity_MJ_per_m3_K": 1.45, "heat_carriers": {"median_free_path_nm": 12, "median_speed_km_per_s": 2.1, "median_lifetime_ps": 5.5, "percent_of_heat_capacity_that_carries_half_the_heat": 2.9}, "frequency_below_which_heat_is_carried_cm-1": {"50%": 53, "90%": 108}, "percent_of_heat_by_frequency_cm-1": {"0 to 20": 9, "20 to 40": 23, "40 to 60": 27, "60 to 80": 18, "80 to 100": 10, "100 to 120": 6, "120 to 140": 2, "140 to 160": 0, "160 to 180": 0, "180 to 200": 1, "over 200": 4}, "percent_of_heat_by_branch": {"1": 30, "2": 24, "3": 23, "4": 4, "5": 11, "6": 3, "7 to 12": 5}, "modes_that_carry_the_most_heat": [{"branch": 3, "at": "q = (1/21, 0, 0)", "equivalent_wavevectors": 6, "frequency_cm-1": 20, "speed_km_per_s": 4.6, "lifetime_ps": 23, "percent_of_heat": 2.6}, {"branch": 1, "at": "q = (0, 1/21, 1/3)", "equivalent_wavevectors": 6, "frequency_cm-1": 17, "speed_km_per_s": 2.6, "lifetime_ps": 60, "percent_of_heat": 2.1}, {"branch": 2, "at": "q = (1/21, 0, 1/3)", "equivalent_wavevectors": 6, "frequency_cm-1": 17, "speed_km_per_s": 2.6, "lifetime_ps": 55, "percent_of_heat": 2.0}, {"branch": 2, "at": "q = (1/21, 0, 0)", "equivalent_wavevectors": 6, "frequency_cm-1": 12, "speed_km_per_s": 2.8, "lifetime_ps": 36, "percent_of_heat": 1.5}, {"branch": 3, "at": "q = (0, 0, 1/3)", "equivalent_wavevectors": 2, "frequency_cm-1": 20, "speed_km_per_s": 4.2, "lifetime_ps": 38, "percent_of_heat": 1.5}, {"branch": 3, "at": "q = (0, 1/21, 1/3)", "equivalent_wavevectors": 6, "frequency_cm-1": 27, "speed_km_per_s": 4.0, "lifetime_ps": 16, "percent_of_heat": 1.4}, {"branch": 3, "at": "q = (1/21, 1/21, 0)", "equivalent_wavevectors": 6, "frequency_cm-1": 35, "speed_km_per_s": 4.3, "lifetime_ps": 16, "percent_of_heat": 1.3}, {"branch": 3, "at": "q = (0, 2/21, 1/3)", "equivalent_wavevectors": 6, "frequency_cm-1": 41, "speed_km_per_s": 3.9, "lifetime_ps": 17, "percent_of_heat": 1.0}], "heat_capacity_weighted_anharmonic_linewidth_percent_of_frequency": 4.0, "cubic_forces_at_classical_thermal_displacements_percent_of_harmonic": 29, "four_phonon_percent_of_heat_carrying_phonons_scattering": 17, "tunnelling_percent_of_conductivity": 6}, "structure": {"cell": {"a": 4.132, "c": 22.868}, "sites": [["Rb", "3a", 0, 0, 0], ["Sm", "3b", 0, 0, 0.5], ["S", "6c", 0, 0, 0.2326]], "relaxed_in": "r²SCAN+rVV10", "starting_structure": "a measured one from the Crystallography Open Database"}, "ground_state": {"method": "r²SCAN+rVV10", "program": "our DFT code", "energy_above_hull_meV_per_atom": 0, "magnetic_order_without_4f_moments": "none"}, "notes_on_the_results": {"notes": ["The conductivity would be 25% higher without four-phonon scattering, and 3% lower in the relaxation-time approximation.", "Our own correction for the longest sound waves, which phono3py's mesh samples poorly, gives 6% of the conductivity.", "The grains' walls are taken to scatter every phonon. The conductivity in grains includes 0.11 W/(m K) of tunnelling, which was calculated again with the walls' scattering added to the modes' widths. The values by axis within one grain include tunnelling.", "Tunnelling isn't calculated again for the mean values without four-phonon scattering and with one isotope of each element, but is held at 0.11 W/(m K).", "By the fitted force constants, the lowest optical mode at Γ is 74 cm⁻¹, moving the atoms mostly perpendicular to c, with 69% of its kinetic energy on Rb and 29% on Sm; and the lowest mode of the waves that double the cell, at q = (0, 0, 3/2), is 42 cm⁻¹, moving the atoms mostly perpendicular to c, with 79% of its kinetic energy on Sm and 21% on S. A mode can be low because its atoms are heavy, so these shares needn't show which atom is held most loosely.", "At 600 K its phonons are strongly damped. Heat then also shifts their frequencies, which is left out, and can change the value by a third or more.", "A separate calculation of its harmonic spectrum, by frozen waves, found no imaginary mode at its own wavevectors."]}, "run_times": {"this_property": ["Drawing of randomly displaced supercells: 1 s on 4 vCPUs (Intel Xeon).", "Our DFT code, r²SCAN+rVV10 single point, 52 runs: from 5 s (32 atoms, 2×2×2 k-mesh) to 24 s (32 atoms, 24 k-points) on 16 vCPUs (AMD EPYC), summing to 9.3 min.", "Our DFT code, r²SCAN+rVV10 single point, 60 runs: from 9 s (16 atoms, 2×2×2 k-mesh) to 23 s (28 atoms, 8 k-points) on 4 vCPUs (AMD EPYC), summing to 16 min.", "Our DFT code, r²SCAN DFPT permittivity and Born charges with their ground state (4 atoms, 100 k-points, 240-point k-mesh for the field's response in a reduced basis, 1,120-point k-mesh for the sum of the electric susceptibility): 2.1 min on 4 vCPUs (Intel Xeon 6975P-C).", "phono3py and FourPhonon, phonon Boltzmann transport with three-phonon scattering and randomly sampled four-phonon processes, after a fit of force constants to given forces (4 atoms, 3,969 three-phonon q-points): 3.6 min on 16 vCPUs (Intel Xeon).", "Together these used 4.6 vCPU-hours."]}}